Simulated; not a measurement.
{"formula": "CsPbRhF6", "space_group": "Imma", "property": "effective masses", "method": {"name": "r²SCAN without spin–orbit coupling or phonons, as the bare bands' conductivity masses, averaged over each edge's carriers at 300 K", "program": "The DFT code and BoltzTraP2 26.3.1", "known_error": "We have no test on the edges of a gap that may lie between d levels, whose masses depend strongly on the functional."}, "notes": ["A carrier's mass is the harmonic mean over directions.", "The distance to the next band is the least at one k-point, among the states within 0.1 eV of the edge.", "Values are capped at 50 mₑ. A heavier mass is only rough, and the interpolation's noise can make it far too light.", "The remaining notes are on the crystal's structure and ground state.", "In our tests on compounds of Rh, Ir, Pd, Pt or Au with oxygen or a halogen, the gap in r²SCAN was typically 30 to 50% narrower than HSE06's, which may itself be too wide."], "caution": "Some of these results are doubtful; see the notes after them.", "structure": {"cell": {"a": 7.476, "b": 8.265, "c": 10.587}, "sites": [["Cs", "4e", 0, 0.25, 0.5996], ["Pb", "4a", 0, 0, 0], ["Rh", "4c", 0.25, 0.25, 0.25], ["F", "4e", 0, 0.25, 0.1856], ["F", "4e", 0, 0.25, 0.8853], ["F", "16j", 0.2829, 0.0802, 0.1205]], "relaxed_in": "r²SCAN", "starting_structure": "a calculated one from the Alexandria database"}, "values": {"electron_mass_mₑ": 2.3, "electron_masses_by_direction_mₑ": {"along a": 0.76, "along c": "over 50", "along b": "over 50"}, "electron_density_of_states_mass_mₑ": 8.0, "effective_density_of_conduction_states_at_300_K_per_cm3": 5.7e+20, "conduction_bottom_at": "Γ", "distance_to_the_next_conduction_band_eV": 0.98, "hole_mass_mₑ": 2.2, "hole_masses_by_direction_mₑ": {"along a": 1.9, "along c": 2.2, "along b": 2.4}, "hole_density_of_states_mass_mₑ": 2.0, "effective_density_of_valence_states_at_300_K_per_cm3": 7.1e+19, "valence_top_at": "Γ", "distance_to_the_next_valence_band_eV": 0.13}, "ground_state": {"method": "r²SCAN", "program": "dft", "energy_above_hull_meV_per_atom": 19, "magnetic_order": "none"}, "notes_on_the_results": {"notes": ["Electrons, whose edge lies at Γ: 0.76 mₑ along a, 230 along c and 240 along b, with a harmonic mean of 2.28. Their density-of-states mass, with all bands and valleys, is 8.03 mₑ. At the edge's own wavevector, the next band lies 1.39 eV higher. Among the states within 0.1 eV of the edge, that vertical distance falls to about 0.98 eV.", "The gap of these bands, 1.33 eV, is well under HSE06's with spin–orbit coupling, 2.93, but HSE06 can overstate the gaps of such compounds, so either may be the nearer.", "The remaining notes are on the crystal's structure and ground state.", "The crystal's relaxation moved far from the starting structure."]}, "run_times": {"this_property": ["r²SCAN single point with band energies, 5 runs (18 atoms, 3×3×3 k-mesh): from 10 s (bands at 38 k-points) to 28 s (bands at 320 k-points) on 16 vCPUs (Intel Xeon), summing to 1.8 min.", "BoltzTraP2, band interpolation and Boltzmann transport (18 atoms, 5 bands, 498 irreducible k-points): 7 s on 4 vCPUs (AMD EPYC).", "Together these used 28 vCPU-minutes."]}}